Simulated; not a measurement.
{"formula": "Sr3Ca3As4P2", "space_group": "P-62m", "property": "band gap", "method": {"name": "HSE06, without phonons or spin–orbit coupling, but for the values that name the coupling", "program": "dft"}, "notes": ["In our tests on 16 gaps under 4 eV, HSE06 with the coupling was 0.2 eV narrower than measured on average, and it can be 1 eV narrower in an ionic crystal."], "values": {"band_gap_eV": 0.73, "gap_type": "indirect", "valence_top_at": "Γ", "conduction_bottom_at": "A", "least_direct_gap_eV": 1.69, "least_direct_gap_at": "A", "band_gap_with_spin_orbit_eV": 0.67}, "structure": {"cell": {"a": 7.951, "c": 6.034}, "sites": [["Sr", "3f", 0.3527, 0, 0], ["Ca", "3g", 0.6948, 0, 0.5], ["As", "4h", "1/3", "2/3", 0.2945], ["P", "2e", 0, 0, 0.1931]], "relaxed_in": "r²SCAN+rVV10", "starting_structure": "a calculated one from the Open Quantum Materials Database"}, "ground_state": {"method": "r²SCAN+rVV10", "program": "dft", "energy_above_hull_meV_per_atom": 18, "band_gap_eV": 0.39, "magnetic_order": "none"}, "notes_on_the_results": {"notes": ["The gap with spin–orbit coupling is HSE06's, less the 0.06 eV that the coupling takes from the gap in r²SCAN on this structure."], "on_the_method": {"known_error": "In our tests on 27 semiconductors to which it gave under 1 eV, HSE06 missed the measured gap by 0.2 eV on average."}}, "run_times": {"this_property": ["HSE06 single point with band energies (12 atoms, 80 k-points, bands at 5 k-points): 78 s on 16 vCPUs (AMD EPYC).", "r²SCAN single point, 2 runs (12 atoms): 14 s (36 k-points) and 18 s (150 k-points) on 4 vCPUs (AMD EPYC).", "r²SCAN single point with band energies (12 atoms, 80 k-points, bands at 64 k-points): 14 s on 16 vCPUs (AMD EPYC).", "r²SCAN single point with band energies (12 atoms, 80 k-points, bands at 6 k-points): 15 s on 4 vCPUs (AMD EPYC).", "r²SCAN+SOC single point with band energies (12 atoms, 80 k-points, with a search for the band edges over many further k-points): 50 s on 16 vCPUs (AMD EPYC).", "Together these used 41 vCPU-minutes.", "Of these, the runs added for a study of the band edges with spin–orbit coupling (methods run: r²SCAN, r²SCAN+SOC) used 20 vCPU-minutes.", "A calculation may also rest on runs that weren't added for it."]}}